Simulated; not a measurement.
{"material": "amorphous SiO₂/largely crystalline HfO₂ with an oxide layer of 50% B and 50% Sc", "family": "dipole layers between amorphous silica and largely crystalline hafnia", "design": {"dopant": "B", "codopant": "Sc", "share": 50}, "added_cations_1e14_per_cm2": {"B": 3.63, "Sc": 3.63}, "method": "Learned potentials made this structure. NEP89 quenched the two films, and PET-MAD relaxed them, and then, with every mass set to 25 u, melted the middle of the stack at 5000 K, held it at 3200 K for 4.5 ps, cooled it to 1400 K in 9 ps and then to 100 K, and relaxed it. r²SCAN at 500 eV (PAW, Γ point, dipole correction) then relaxed it for up to 12 steps, towards 0.12 eV/Å. Atoms tagged 0 stayed where the potentials put them, and those tagged 2 moved as one body. The undoped stacks' and crystalline oxides' values were calculated beforehand in the DFT code, with the same PAW files. A threshold shift is the vacuum step of a blank, which is the same stack with a layer of HfO₂, less this stack's.", "check_against_measurements": "This method missed its check: for six elements, differences between mean shifts were 0.32 V off, where 0.25 was allowed and predicting no change gives 0.44. That supports a large change's direction, and not its size. The other quantities are unchecked. No measured shift was compared for B. Measured with Sc alone, in other stacks: −0.05 V for a whole film of its oxide, with fixed charge taken out (Adachi et al., ECS Transactions 11(4), 157, 2007).", "limits": "There is no silicon channel, gate metal or fixed charge, and the layer was put at the interface by hand. The potentials have no explicit long-range electrostatics. PET-MAD's energies favour large dipoles more than r²SCAN's do, so it probably exaggerates differences between layers. The slab's free faces can set its gap. The melt's height is fixed by an assumed volume for each oxide, which the added thickness mostly repeats.", "note": "This is one small glass. Its step scatters from glass to glass by 0.6 to 1.2 V, depending on the layer, so only the mean of many is a prediction. A state's shares are as the DFT code divides it among the atoms, and another division would give other shares.", "zero_of_the_shifts": "The blank only adds HfO₂ to HfO₂, which should shift nothing, yet its vacuum step lies 0.26 ± 0.05 V from that of the stack with no layer, for an unknown cause. So the zero of these shifts is unsure by about that much, and those from the blank were mostly more negative than the measured ones. This layer's mean shift is negative from the blank and positive from the stack with no layer, so the calculation doesn't show which way it moves a threshold.", "threshold_shift_of_all_cells_V": {"mean": -0.208, "standard_error": 0.075, "cells": 126, "mean_from_the_stack_with_no_layer": 0.061}, "r2SCAN": {"vacuum_step_hafnia_less_silica_eV": -2.615, "slab_gap_eV": 3.354, "highest_filled_state_shares": {"O": 0.95, "Si": 0.04, "Hf": 0.0, "B": 0.0, "Sc": 0.01}, "lowest_empty_state_shares": {"O": 0.39, "Si": 0.0, "Hf": 0.6, "B": 0.0, "Sc": 0.0}, "threshold_shift_V": 1.122, "largest_force_left_eV_per_angstrom": 0.089, "dopants": {"B": {"effective_coordination_number": 2.94, "oxygen_bond_angstrom": 1.369, "share_of_its_oxygens_on_Si": 0.08, "share_of_its_oxygens_on_Hf": 0.92}, "Sc": {"effective_coordination_number": 4.54, "oxygen_bond_angstrom": 2.059, "share_of_its_oxygens_on_Si": 0.5, "share_of_its_oxygens_on_Hf": 0.56}}, "Si_O_Si_bridges": 41, "oxygens_on_one_Si": 14, "O_O_bonds": 0}, "HSE06_on_that_structure": {"vacuum_step_hafnia_less_silica_eV": -2.762, "slab_gap_eV": 4.441}, "structure_from_the_learned_potentials": {"cell_angstrom": [10.5, 10.5, 29.0], "elements": "O Si Si O O Si Si O O Si O O Si O O O O O Si O O O O O O O O O Si O O Si O O O Si Si O O O Si O O O Si O O Si O O Si Si Si O Si O O O O Si O O Si Si Si O Si Si O O O O Hf Hf O Hf Hf O O O Hf Hf O O O O O O O O O O Hf O O O Hf Hf Hf O O O O O O Hf O Hf O O O O O O O O O Hf Hf Hf O O O Hf O O O Hf O O Hf Hf Hf O O Hf O O Hf O O Hf O Hf O B B O O O B Sc O O O O O O O B Sc Sc Sc O", "tags": "10001011111010010011000010101010111011110000100001011100011010100010011012111211221212221212222112122111222112121122222121111112121121222211112211111111111111111111", "positions_angstrom": [[10.167, 0.124, 10.14], [2.773, 7.508, 6.307], [5.548, 6.995, 7.111], [3.584, 1.217, 8.052], [2.416, 1.898, 10.402], [3.217, 6.475, 8.817], [10.336, 5.189, 10.872], [3.013, 0.324, 15.699], [3.97, 10.316, 10.373], [4.403, 10.383, 11.929], [7.546, 2.59, 9.56], [2.497, 7.604, 7.906], [2.524, 1.931, 15.639], [8.548, 8.969, 6.149], [0.393, 4.509, 6.886], [6.829, 8.58, 11.514], [6.854, 7.806, 7.623], [10.115, 5.268, 9.249], [3.674, 1.297, 9.658], [4.593, 8.912, 12.721], [9.142, 8.653, 8.719], [6.147, 5.694, 6.349], [2.276, 0.732, 5.92], [8.913, 0.657, 7.686], [3.58, 4.247, 12.162], [10.33, 0.14, 5.542], [1.678, 2.397, 14.386], [8.212, 4.478, 7.593], [10.009, 0.195, 11.776], [4.796, 1.503, 5.77], [0.852, 4.036, 11.212], [2.027, 4.667, 6.839], [3.389, 6.266, 10.433], [8.432, 0.184, 12.187], [4.994, 2.15, 10.041], [0.05, 9.358, 9.14], [6.019, 3.31, 9.651], [3.265, 0.428, 12.939], [5.901, 0.489, 12.025], [2.21, 8.041, 12.651], [6.69, 4.342, 7.05], [7.545, 0.778, 5.426], [4.416, 7.71, 6.155], [2.776, 3.269, 6.43], [7.153, 10.181, 11.363], [5.593, 3.934, 8.192], [2.401, 5.958, 5.871], [9.656, 5.201, 7.701], [9.346, 6.672, 7.09], [8.284, 3.737, 14.062], [8.824, 0.057, 6.154], [4.442, 5.327, 11.364], [0.963, 8.069, 11.633], [1.074, 8.476, 10.051], [1.202, 10.078, 6.247], [2.55, 5.073, 8.327], [4.798, 6.534, 8.471], [0.308, 6.605, 11.551], [9.049, 6.468, 14.047], [6.364, 1.635, 6.183], [5.729, 4.562, 10.637], [6.475, 1.238, 7.765], [9.118, 4.976, 13.392], [3.366, 1.736, 6.536], [7.773, 1.135, 8.748], [0.888, 9.844, 7.837], [5.877, 7.858, 12.623], [8.456, 7.984, 7.415], [6.737, 3.186, 5.938], [5.272, 6.425, 12.279], [7.402, 10.474, 9.804], [1.851, 8.677, 5.654], [6.193, 0.751, 18.053], [4.473, 2.154, 23.148], [8.079, 10.315, 17.934], [9.847, 0.806, 17.323], [1.006, 8.583, 19.507], [2.722, 1.006, 23.573], [9.773, 7.943, 16.033], [8.593, 6.654, 18.855], [2.72, 10.072, 22.045], [6.225, 10.07, 22.043], [0.461, 6.594, 18.987], [4.472, 3.407, 21.567], [6.202, 7.235, 19.579], [6.224, 8.697, 23.513], [9.723, 8.696, 23.525], [7.983, 8.659, 21.562], [6.601, 1.735, 16.493], [2.72, 6.258, 23.574], [4.368, 9.297, 17.623], [4.472, 0.683, 21.758], [9.72, 4.816, 22.049], [7.972, 5.935, 21.754], [6.223, 1.005, 23.572], [2.726, 9.89, 19.808], [7.826, 8.63, 19.202], [4.472, 7.405, 23.145], [2.463, 5.766, 18.283], [0.964, 8.659, 21.562], [7.975, 3.409, 21.565], [9.665, 9.283, 19.878], [4.203, 1.51, 18.504], [3.859, 2.878, 15.739], [0.971, 0.686, 21.756], [2.719, 4.818, 22.052], [4.471, 5.932, 21.759], [2.755, 0.259, 17.85], [6.512, 2.135, 19.406], [6.224, 3.447, 23.52], [7.045, 7.914, 17.305], [7.974, 0.686, 21.753], [1.653, 1.817, 17.071], [1.517, 5.82, 16.57], [0.971, 3.408, 21.569], [2.718, 8.698, 23.513], [6.222, 6.257, 23.572], [7.974, 2.153, 23.147], [6.222, 4.819, 22.049], [6.696, 5.843, 17.977], [4.473, 8.657, 21.562], [3.623, 4.13, 17.73], [2.748, 7.38, 19.483], [7.847, 7.464, 15.461], [6.13, 9.792, 19.766], [1.238, 8.493, 15.028], [9.646, 4.792, 19.883], [7.974, 7.405, 23.145], [10.163, 10.265, 15.549], [9.718, 3.445, 23.523], [2.939, 9.239, 14.109], [4.526, 3.352, 19.488], [0.969, 7.406, 23.146], [6.015, 4.662, 19.709], [9.719, 6.253, 23.574], [9.722, 10.067, 22.047], [9.722, 1.002, 23.574], [0.97, 5.933, 21.758], [4.57, 8.291, 19.514], [9.635, 1.856, 19.013], [9.358, 2.276, 16.085], [8.311, 3.143, 19.503], [2.722, 3.448, 23.524], [0.971, 2.152, 23.151], [0.928, 9.851, 17.918], [0.059, 8.986, 15.542], [4.262, 8.092, 16.787], [4.346, 6.931, 17.577], [6.582, 7.936, 14.061], [7.491, 5.692, 16.061], [4.383, 3.769, 16.62], [10.164, 2.52, 14.231], [8.967, 4.938, 11.779], [7.946, 4.165, 17.895], [0.048, 9.25, 12.316], [3.999, 8.19, 15.496], [5.621, 4.285, 16.647], [2.892, 4.572, 19.933], [0.116, 1.483, 12.523], [9.732, 5.994, 19.222], [0.533, 6.412, 15.026], [2.111, 2.88, 12.052], [7.521, 3.458, 15.984], [0.132, 4.586, 13.987]]}, "structure_after_r2SCAN": {"cell_angstrom": [10.5, 10.5, 29.0], "elements": "O Si Si O O Si Si O O Si O O Si O O O O O Si O O O O O O O O O Si O O Si O O O Si Si O O O Si O O O Si O O Si O O Si Si Si O Si O O O O Si O O Si Si Si O Si Si O O O O Hf Hf O Hf Hf O O O Hf Hf O O O O O O O O O O Hf O O O Hf Hf Hf O O O O O O Hf O Hf O O O O O O O O O Hf Hf Hf O O O Hf O O O Hf O O Hf Hf Hf O O Hf O O Hf O O Hf O Hf O B B O O O B Sc O O O O O O O B Sc Sc Sc O", "tags": "10001011111010010011000010101010111011110000100001011100011010100010011012111211221212221212222112122111222112121122222121111112121121222211112211111111111111111111", "positions_angstrom": [[10.156, 0.096, 10.14], [2.773, 7.508, 6.307], [5.548, 6.995, 7.111], [3.584, 1.217, 8.052], [2.407, 1.853, 10.406], [3.217, 6.475, 8.817], [10.261, 5.123, 10.847], [2.835, 0.154, 15.55], [3.956, 10.282, 10.302], [4.346, 10.308, 11.863], [7.545, 2.582, 9.566], [2.497, 7.604, 7.906], [2.362, 1.76, 15.493], [8.548, 8.969, 6.149], [0.393, 4.509, 6.886], [6.74, 8.492, 11.388], [6.854, 7.806, 7.623], [10.115, 5.268, 9.249], [3.672, 1.286, 9.646], [4.478, 8.796, 12.568], [9.142, 8.653, 8.719], [6.147, 5.694, 6.349], [2.276, 0.732, 5.92], [8.913, 0.657, 7.686], [3.534, 4.206, 12.167], [10.33, 0.14, 5.542], [1.538, 2.303, 14.266], [8.212, 4.478, 7.593], [9.945, 0.109, 11.757], [4.796, 1.503, 5.77], [0.814, 4.016, 11.202], [2.027, 4.667, 6.839], [3.38, 6.25, 10.436], [8.379, 0.004, 12.186], [4.994, 2.123, 10.046], [0.05, 9.358, 9.14], [6.011, 3.289, 9.642], [3.185, 0.315, 12.869], [5.851, 0.382, 12.023], [2.118, 7.811, 12.614], [6.69, 4.342, 7.05], [7.545, 0.778, 5.426], [4.416, 7.71, 6.155], [2.776, 3.269, 6.43], [7.094, 10.094, 11.318], [5.593, 3.934, 8.192], [2.401, 5.958, 5.871], [9.656, 5.201, 7.701], [9.346, 6.672, 7.09], [8.126, 3.568, 13.906], [8.824, 0.057, 6.154], [4.401, 5.274, 11.355], [0.881, 7.97, 11.596], [1.034, 8.409, 10.038], [1.202, 10.078, 6.247], [2.55, 5.073, 8.327], [4.798, 6.534, 8.471], [0.118, 6.558, 11.573], [8.854, 6.307, 13.902], [6.364, 1.635, 6.183], [5.696, 4.528, 10.64], [6.475, 1.238, 7.765], [8.953, 4.814, 13.263], [3.366, 1.736, 6.536], [7.773, 1.135, 8.748], [0.888, 9.844, 7.837], [5.802, 7.802, 12.525], [8.456, 7.984, 7.415], [6.737, 3.186, 5.938], [5.247, 6.331, 12.309], [7.386, 10.467, 9.791], [1.851, 8.677, 5.654], [5.936, 0.523, 17.809], [4.216, 1.906, 22.921], [7.83, 10.118, 17.734], [9.576, 0.599, 17.148], [0.756, 8.354, 19.278], [2.465, 0.757, 23.345], [9.632, 7.801, 15.828], [8.358, 6.451, 18.644], [2.463, 9.823, 21.818], [5.968, 9.822, 21.816], [0.219, 6.355, 18.761], [4.216, 3.159, 21.339], [5.962, 7.008, 19.388], [5.968, 8.449, 23.286], [9.466, 8.448, 23.297], [7.727, 8.411, 21.334], [6.369, 1.531, 16.282], [2.463, 6.01, 23.346], [4.129, 9.098, 17.421], [4.216, 0.434, 21.53], [9.463, 4.568, 21.822], [7.715, 5.687, 21.526], [5.967, 0.757, 23.344], [2.467, 9.657, 19.611], [7.579, 8.416, 18.999], [4.215, 7.156, 22.918], [2.215, 5.549, 18.063], [0.707, 8.41, 21.334], [7.718, 3.161, 21.337], [9.42, 9.064, 19.667], [3.955, 1.295, 18.328], [3.726, 2.658, 15.561], [0.715, 0.438, 21.529], [2.462, 4.57, 21.824], [4.214, 5.684, 21.531], [2.508, 0.059, 17.672], [6.271, 1.913, 19.15], [5.967, 3.198, 23.292], [6.825, 7.746, 17.126], [7.718, 0.437, 21.526], [1.478, 1.651, 16.909], [1.346, 5.695, 16.323], [0.714, 3.159, 21.342], [2.461, 8.45, 23.286], [5.965, 6.009, 23.345], [7.718, 1.904, 22.92], [5.965, 4.57, 21.821], [6.454, 5.645, 17.752], [4.216, 8.409, 21.334], [3.386, 3.935, 17.511], [2.504, 7.165, 19.236], [7.698, 7.318, 15.306], [5.878, 9.572, 19.559], [1.138, 8.412, 14.941], [9.39, 4.578, 19.671], [7.717, 7.156, 22.917], [9.979, 10.132, 15.362], [9.461, 3.196, 23.296], [2.835, 9.101, 13.978], [4.294, 3.138, 19.26], [0.712, 7.157, 22.919], [5.802, 4.426, 19.514], [9.462, 6.005, 23.346], [9.466, 9.818, 21.82], [9.465, 0.753, 23.347], [0.713, 5.685, 21.53], [4.339, 8.064, 19.295], [9.379, 1.659, 18.83], [9.122, 2.104, 15.949], [8.039, 2.941, 19.272], [2.465, 3.199, 23.297], [0.714, 1.903, 22.924], [0.671, 9.665, 17.732], [-0.08, 8.868, 15.383], [4.099, 7.892, 16.589], [4.163, 6.73, 17.376], [6.51, 7.999, 13.95], [7.226, 5.54, 15.847], [4.191, 3.572, 16.436], [10.01, 2.396, 14.14], [8.857, 4.788, 11.654], [7.729, 3.979, 17.666], [0.07, 9.206, 12.316], [3.908, 7.99, 15.289], [5.424, 4.084, 16.508], [2.644, 4.347, 19.716], [-0.006, 1.441, 12.449], [9.484, 5.772, 19.001], [0.419, 6.326, 14.76], [2.062, 2.845, 12.028], [7.297, 3.264, 15.778], [-0.04, 4.459, 13.887]]}, "run_times": ["melt and quench of 2 cells with the learned potential PET-MAD, 64 runs (164 atoms): 2,344 to 6,112 s each on 4 vCPUs (AMD EPYC, Intel Xeon).", "r²SCAN relaxation, 128 runs (164 atoms): 100 to 1,274 s each on 16 vCPUs (AMD EPYC, Intel Xeon).", "HSE06 single point, 4 runs (164 atoms): 484 to 896 s each on 16 vCPUs (AMD EPYC, Intel Xeon)."]}